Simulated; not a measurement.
{"formula": "MgCoGe2O6", "space_group": "P-1", "property": "refractive index and optical absorption", "method": {"name": "r²SCAN+U by independent particles, moved to HSE06's gap, without excitons, local fields, phonons or spin–orbit coupling", "program": "dft", "known_error": "We have no test on magnets, and in our tests on 54 other crystals with direct gaps over 1.2 eV, it missed the refractive index measured below the gap by 3% on average."}, "notes": ["In a magnet one shift for all transitions is crude, and those within an ion's own shell, which colour many such crystals, are missing.", "The onsets share the error of HSE06's gap. In our tests on 44 magnetic insulators of 3d metals, HSE06 missed the measured gap, mostly an edge of absorption, by 0.7 eV on average, and was usually too wide.", "The remaining notes are on the crystal's structure and ground state.", "In our tests on oxides, the gap in r²SCAN with a U missed measured ones by 0.5 eV on average, and was about as often too wide as too narrow.", "r²SCAN+U can choose the wrong magnetic order, or give one to a crystal that really has none.", "With a U, an order of the d orbitals can distort a crystal far more than it really does."], "values": {"refractive_index_at_long_wavelengths": 1.84, "electronic_permittivity": 3.4, "refractive_index_at_589_nm": 1.88, "refractive_index_at_589_nm_by_polarisation": {"at 35° from a": 1.86, "at 45° from b": 1.88, "at 51° from c": 1.89}, "birefringence_at_long_wavelengths": 0.029, "birefringence_at_589_nm": 0.03, "abbe_number": 36, "onset_of_direct_absorption_at_1_per_μm_eV": 4.23, "onset_above_band_gap_eV": 0.97, "onset_of_direct_absorption_at_10_per_μm_eV": 5.15, "direct_absorption_at_589_nm_per_μm": 0, "efficiency_of_an_ideal_solar_cell_0.5_μm_thick_by_direct_absorption_percent": 0.2}, "structure": {"cell": {"a": 5.169, "b": 6.581, "c": 6.586, "alpha": 85.66, "beta": 82.48, "gamma": 82.18}, "sites": [["Mg", "2i", 0.2503, 0.2321, 0.2694], ["Co", "2i", 0.2491, 0.5905, 0.9065], ["Ge", "2i", 0.2097, 0.104, 0.7937], ["Ge", "2i", 0.2913, 0.7076, 0.3957], ["O", "2i", 0.099, 0.9316, 0.2907], ["O", "2i", 0.117, 0.6417, 0.625], ["O", "2i", 0.1346, 0.2903, 0.9747], ["O", "2i", 0.3652, 0.5251, 0.2115], ["O", "2i", 0.3852, 0.8744, 0.859], ["O", "2i", 0.3999, 0.2084, 0.5694]], "relaxed_in": "r²SCAN+U (U = 2.3 eV on Co)", "starting_structure": "a calculated one from the Materials Project"}, "ground_state": {"method": "r²SCAN+U", "program": "dft", "energy_above_hull_meV_per_atom": 8, "magnetic_order": "antiferromagnetic"}, "notes_on_the_results": {"notes": ["Every transition is moved up by 0.78 eV, which makes the least direct gap 3.34 eV, as in HSE06. The band gap in HSE06 is 3.27 eV, and without phonons nothing is absorbed between the two.", "The transition across r²SCAN+U's least direct gap is weak: its Kane energy 2|p|²/m is 0.02 eV, as a mean over polarisations. That is summed over the 2 transitions within about 0.03 eV of the lowest. The first transition at that point whose mean Kane energy is 1 eV or more lies 1.03 eV higher.", "Direct absorption that is under 1 per μm, but can still matter in a thick piece, begins at the least direct gap of 3.34 eV.", "Some polarisation reaches 1 per μm at 4.06 eV, and at 4.44 eV all of them do, a spread of 0.38 eV. The first polarisation lies at 22° from c and the last at 45° from b, 87° apart.", "The remaining notes are on the crystal's structure and ground state.", "The crystal's structure is within 0.1 Å of space group C2/c.", "The crystal's relaxation began in space group C2/c with 20 atoms in the primitive cell, and didn't keep that symmetry."]}, "run_times": {"this_property": ["HSE06 single point with band energies (40 atoms, 16 k-points, bands at 4 k-points, spin-polarised): 79 s on 32 vCPUs (AMD EPYC).", "r²SCAN+U single point with independent-particle optics, 2 runs (40 atoms, 105 k-points, spin-polarised): 3.8 min (1 k-point for the optics, 78 empty bands) and 44 min (123 empty bands) on 16 vCPUs (AMD EPYC).", "Together these used 13 vCPU-hours."]}}